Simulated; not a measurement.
{"formula": "NaMnPO4", "space_group": "Pnma", "property": "altermagnetism and spin splitting", "method": {"name": "r²SCAN+U (U = 1.7 eV on Mn)", "program": "dft", "known_error": "Its classing of a given order agreed with a second analysis for all 137 antiferromagnets in our tests, and r²SCAN overstated the largest splitting by 40% in the one metal that we set against photoemission (Yang et al., arXiv:2405.12575)."}, "notes": ["A mean splitting is over a k-mesh with points where symmetry allows no splitting, which in our tests made it typically 5% too low, and can hide most of a small one.", "The remaining notes are on the crystal's structure and ground state.", "A real form can lie above another if it is made at high pressure or temperature. DFT can also misrank two forms, as r²SCAN puts rutile above anatase, and hcp Co above bcc.", "In our tests on oxides of divalent Mn or Ni, the gap in r²SCAN with a U was mostly too narrow, by up to 1.8 eV.", "r²SCAN+U can choose the wrong magnetic order, or give one to a crystal that really has none."], "caution": "The crystal's structure or ground state is in some doubt; see the notes after the results.", "structure": {"cell": {"a": 9.11, "b": 6.889, "c": 5.097}, "sites": [["Na", "4c", 0.1484, 0.25, 0.4748], ["Mn", "4a", 0, 0, 0], ["P", "4c", 0.3235, 0.25, 0.973], ["O", "4c", 0.1522, 0.25, 0.9582], ["O", "4c", 0.3789, 0.25, 0.2605], ["O", "8d", 0.1214, 0.5679, 0.3317]], "relaxed_in": "r²SCAN+U (U = 1.7 eV on Mn)", "starting_structure": "a measured one from the Crystallography Open Database"}, "values": {"is_altermagnet": true, "largest_spin_moment_within_a_sphere_μB": 4.19, "wave_type": "d", "mean_splitting_in_the_top_1_eV_of_filled_states_eV": 0.005, "mean_splitting_in_the_bottom_1_eV_of_empty_states_eV": 0.008, "largest_splitting_in_those_filled_states_eV": 0.037, "is_clearly_below_other_sorts_of_order": true, "best_other_order_less_best_altermagnet_meV_per_magnetic_atom": 0.8}, "ground_state": {"method": "r²SCAN+U", "program": "dft", "energy_above_hull_meV_per_atom": 9, "magnetic_order": "antiferromagnetic"}, "notes_on_the_results": {"notes": ["In the calculated order, spins are opposed in all of the Mn–Mn pairs at 3.44 Å. The real crystal's pattern can be another.", "It is an altermagnet, of d-wave type. No translation or inversion takes one spin's atoms to the other's, but a twofold screw rotation does. So the two spins' bands are split, with a sign that changes across two surfaces through Γ. Of the orders that were searched, the best that isn't an altermagnet lies 0.8 meV per Mn higher. That compares the best order of each sort on the structure and k-points of the search's rougher runs, and so leaves out what each gains by relaxing. An order that alternates from cell to cell is no altermagnet. For each of the 7 distinct ways to double the cell, the one that is most like this order was also run, with no atom moved from this order's own relaxed structure. The lowest of those, which alternates across the (100) planes, lies 0.8 meV per Mn higher. The energy that is given for the best other order counts the lowest of the doubled cells too.", "The splittings leave out spin–orbit coupling, and are between each band and the same band of the other spin at its k-point. The largest splitting found in the top 1 eV of the filled states is 0.037 eV, between −1.02 and −0.99 eV from the valence top, at a point near k = (0.38, 0.3, 0.12). Bands are paired in order of energy, which understates a splitting where they cross. Here k is in the reciprocal axes of the conventional cell.", "The remaining notes are on the crystal's structure and ground state.", "The crystal lies 9 meV per atom above another structure of this formula, one from the Materials Project in space group Pnma too but with its atoms arranged differently."]}, "run_times": {"this_property": ["r²SCAN+U single point, 8 runs (spin-polarised): from 18 s (28 atoms, 96 k-points) to 49 s (56 atoms, 48 k-points) on 16 vCPUs (AMD EPYC), summing to 5.4 min."]}}